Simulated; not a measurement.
{"formula": "Na6PtF12", "space_group": "P-1", "property": "effective masses", "method": {"name": "r²SCAN without spin–orbit coupling or phonons, as the bare bands' conductivity masses, averaged over each edge's carriers at 300 K", "program": "The DFT code and BoltzTraP2 26.3.1"}, "notes": ["A carrier's mass is the harmonic mean over directions.", "The distance to the next band is the least at one k-point, among the states within 0.1 eV of the edge.", "The moments are held in their order, which a real crystal may have lost at 300 K. Another order, even of nearly the same energy, can halve or double a heavy mass.", "Values are capped at 50 mₑ. A heavier mass is only rough, and the interpolation's noise can make it far too light.", "The remaining notes are on the crystal's structure and ground state.", "Where the moments lie on non-metals, the gap in r²SCAN can be far narrower than a hybrid functional's.", "With spin–orbit coupling a gap in r²SCAN is usually too narrow, so it needn't be nearer the real one than the gap without.", "r²SCAN can choose the wrong magnetic order, or give one to a crystal that really has none."], "caution": "Some of these results are doubtful; see the notes after them.", "structure": {"cell": {"a": 6.372, "b": 6.442, "c": 6.531, "alpha": 102.28, "beta": 94.16, "gamma": 99.81}, "sites": [["Na", "2i", 0.1614, 0.284, 0.609], ["Na", "2i", 0.3055, 0.6022, 0.125], ["Na", "2i", 0.3836, 0.8289, 0.7054], ["Pt", "1a", 0, 0, 0], ["F", "2i", 0.0353, 0.9369, 0.7008], ["F", "2i", 0.046, 0.298, 0.9714], ["F", "2i", 0.128, 0.5589, 0.4364], ["F", "2i", 0.3013, 0.9881, 0.0522], ["F", "2i", 0.413, 0.5351, 0.8025], ["F", "2i", 0.4706, 0.1448, 0.5929]], "relaxed_in": "r²SCAN", "starting_structure": "a calculated one from the Alexandria database"}, "values": {"electron_mass_mₑ": "over 50", "electron_masses_by_direction_mₑ": {"at 8° from [011]": 46, "at 21° from [11−1]": "over 50", "at 8° from [1−11]": "over 50"}, "electron_density_of_states_mass_mₑ": 17, "effective_density_of_conduction_states_at_300_K_per_cm3": 1.8e+21, "distance_to_the_next_conduction_band_of_its_spin_eV": 0.3, "hole_mass_mₑ": 33, "hole_masses_by_direction_mₑ": {"at 5° from [110]": 14, "at 6° from [1−10]": "over 50", "at 4° from the normal to the ab plane": "over 50"}, "hole_density_of_states_mass_mₑ": 19, "effective_density_of_valence_states_at_300_K_per_cm3": 2e+21, "distance_to_the_next_valence_band_of_its_spin_eV": 0.0}, "ground_state": {"method": "r²SCAN", "program": "dft", "energy_above_hull_meV_per_atom": 33, "magnetic_order": "antiferromagnetic", "kind_of_order_is_decided_in_this_method": false}, "notes_on_the_results": {"notes": ["Spin–orbit coupling, which is left out, takes much of r²SCAN's gap, so the real masses may be far from these, and even several times lighter.", "Electrons: 45.5 mₑ at 8° from [011], 130 at 21° from [11−1] and 3600 at 8° from [1−11], with a harmonic mean of 99. Their density-of-states mass, with all bands and valleys, is 17.5 mₑ. At the edge's own wavevector, the next band of its spin lies 0.37 eV higher. Among the states within 0.1 eV of the edge, that vertical distance falls to about 0.30 eV.", "Holes: 14.2 mₑ at 5° from [110], 57 at 6° from [1−10] and 370 at 4° from the normal to the ab plane, with a harmonic mean of 33.1. Their density-of-states mass, with all bands and valleys, is 18.8 mₑ. At the edge's own wavevector, the next band of its spin lies 0.03 eV lower. Among the states within 0.1 eV of the edge, that vertical distance falls to zero.", "The gap of these bands, 0.65 eV, is well under HSE06's, 2.12, so their edges may be other states than the real ones, or have other shapes.", "The magnetic cell is twice as large as the crystal's primitive cell. That folds the bands, so the next band can be the same one, brought from another wavevector.", "The remaining notes are on the crystal's structure and ground state.", "The crystal's relaxation began in space group R-3 with 19 atoms in the primitive cell, and didn't keep that symmetry.", "The magnetic order is undecided, since the lowest states are too close to rank with confidence.", "Against the structure on which the magnetic orders were first compared, the lowest one's relaxation strains the crystal by up to 5.6% and shifts atoms by up to 0.24 Å.", "The ground state's band edges weren't searched for again with spin–orbit coupling, so its gap with that may be too wide."], "on_the_method": {"known_error": "We have no test on magnets or on bands as narrow as its electrons' and holes', whose masses depend strongly on the functional, and whose real carriers often hop as small polarons."}}, "run_times": {"this_property": ["r²SCAN single point with band energies, 4 runs (38 atoms, 6×6×6 k-mesh, spin-polarised): from 2.1 min (bands at 62 k-points) to 5.5 min (bands at 320 k-points) on 16 vCPUs (Intel Xeon), summing to 12 min.", "BoltzTraP2, band interpolation and Boltzmann transport (38 atoms, 22 bands, 107 irreducible k-points): 6 s on 4 vCPUs (AMD EPYC).", "Together these used 3.3 vCPU-hours."]}}